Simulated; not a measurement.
{"formula": "BaCrF5", "space_group": "P2_12_12_1", "property": "orbital make-up of the electronic states", "method": {"name": "r²SCAN+U (U = 1 eV on Cr), with Löwdin's projections of the states", "program": "our DFT code", "known_error": "In our tests on eleven compounds of Cr to Ni, VASP's U, which acts on other orbitals than our DFT code's, gave the d states 1 to 9 points more of the valence edge, in one made the lowest empty state another band's, and moved the d states' centre up by up to 0.4 eV and the anion's p down by up to 0.6 in the five where those were compared, while another choice of orbitals often changes a share by 10 to 60% of itself."}, "notes": ["Our DFT code projects the states on free atoms' orbitals, made orthogonal by Löwdin's method, and our own script averages over energy, so counts and shares are approximate.", "A shell's centre is the mean energy of the middle 80% of its filled states, over all its element's atoms, and its marks are the means around their 10% and 90% points. Its count includes its share of the bonds, so a formally empty shell has one too.", "What a shell has below the lowest energy that is counted, as in the 2s bands of N, O and F, is left out, so its count can be short.", "Energies are from the valence-band top, and states are counted down to −12 eV, or −17 for Ba 5p. A shell may have gaps between its marks, so its centre is a mean and needn't be a level. Weight in a distant band can pull a mark far out, and the centre too.", "The U lowers the filled states of the shell that it acts on and raises the empty ones, so these figures depend on its size.", "The shares of the highest filled and the lowest empty state are means over any states that are degenerate with them. Those within 0.3 eV can differ, since a flatter band nearby can outweigh that state.", "The rest of the states lies in shells that aren't named, such as most elements' outer s, or in no orbital, as between the atoms. Most metals' empty p shells aren't projected on, so their neighbours' counts and shares take in part of that weight.", "The empty d shell of Ba is projected on for the shares, and not for the counts.", "The d shell of Ba is wide enough to take in part of the neighbours' states, so its weight in the filled states can be too high.", "These states are calculated without spin–orbit coupling, which would split Ba 5p.", "The remaining notes are on the crystal's structure and ground state.", "In our tests on five chlorides and bromides, the gap in r²SCAN with a U was up to 1.5 eV too narrow. We have tested no fluoride, whose gap may be several eV too narrow.", "r²SCAN+U can choose the wrong magnetic order, or give one to a crystal that really has none."], "values": {"filled_shells": {"Ba 5p": {"electrons_per_atom": 6.0, "centre_eV": -10.27, "lower_mark_eV": -10.4, "upper_mark_eV": -9.2}, "Cr 3d": {"electrons_per_atom": 3.9, "centre_eV": -1.98, "lower_mark_eV": -5.1, "upper_mark_eV": 0.0}, "F 2p": {"electrons_per_atom": 5.7, "centre_eV": -3.45, "lower_mark_eV": -5.1, "upper_mark_eV": -2.3}}, "shares_within_0.3_eV_of_the_valence_band_top_percent": {"Cr 3d": 70, "F 2p": 26, "Ba 5d": 1, "the rest": 3}, "shares_within_0.3_eV_of_the_conduction_band_bottom_percent": {"Cr 3d": 76, "F 2p": 16, "Ba 5d": 1, "the rest": 7}, "shares_of_the_highest_filled_state_percent": {"Cr 3d": 68, "F 2p": 29, "the rest": 3}, "shares_of_the_lowest_empty_state_percent": {"Cr 3d": 76, "F 2p": 16, "Ba 5d": 1, "the rest": 8}}, "structure": {"cell": {"a": 4.911, "b": 5.71, "c": 13.941}, "sites": [["Ba", "4a", 0.2284, 0.1592, 0.1583], ["Cr", "4a", 0.1727, 0.1459, 0.4156], ["F", "4a", 0.0139, 0.8702, 0.0021], ["F", "4a", 0.0236, 0.8954, 0.4862], ["F", "4a", 0.1282, 0.6506, 0.1684], ["F", "4a", 0.174, 0.0743, 0.8297], ["F", "4a", 0.1937, 0.6019, 0.8393]], "relaxed_in": "r²SCAN+U (U = 1 eV on Cr)", "starting_structure": "a calculated one from the Materials Project"}, "ground_state": {"method": "r²SCAN+U", "program": "our DFT code", "energy_above_hull_meV_per_atom": 0, "magnetic_order": "antiferromagnetic"}, "notes_on_the_results": {"notes": ["The highest energy at which Ba 5p holds most of the states is −10.04 eV, and the next band begins 4.20 eV above that."]}, "run_times": {"this_property": ["Our DFT code, r²SCAN+U single point with density of states, 2 runs (28 atoms, 75 k-points, 440-point k-mesh for the density of states, spin-polarised): 4.8 to 5.2 min each on 16 vCPUs (AMD EPYC).", "Of these, the runs added for the analysis of the shells (methods run: r²SCAN+U) used 78 vCPU-minutes.", "Of these, the runs added for the analysis of the band edges (methods run: r²SCAN+U) used 82 vCPU-minutes.", "A calculation may also rest on runs that weren't added for it."]}}